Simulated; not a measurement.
{"formula": "TiVWMn", "space_group": "F-43m", "property": "magnetic ordering temperature, exchange couplings and magnons", "method": {"name": "r²SCAN linear response, with a classical Monte Carlo", "program": "The DFT code and UppASD 6.0.2"}, "notes": ["The spins are turned slightly, with all the electrons free to relax, and the energy is mapped on E = −Σ J e·e over pairs of unit vectors, so a positive J favours parallel spins.", "The Curie–Weiss temperature is much rougher than an ordering temperature, and can have the wrong sign where couplings compete.", "A coupling's neighbours are the number of such pairs that an atom of its first site has, on average.", "The values leave out spin–orbit coupling.", "The remaining notes are on the crystal's structure and ground state.", "r²SCAN can give a metal moments that are too large, or that the real one lacks, and can choose the wrong order."], "caution": "Some of these results are doubtful; see the notes after them.", "values": {"curie_temperature_K": 433, "mean_field_temperature_K": 561, "curie_weiss_temperature_K": 548, "model_keeps_the_order": true, "magnon_bandwidth_meV": 322, "mean_spins_with_what_they_induce_μB": {"V": 1.39, "Mn": 0.97}, "chief_couplings": [{"pair": "V–Mn", "distance_Å": 3.04, "neighbours": 6, "J_meV": 10.4}, {"pair": "V–Mn", "distance_Å": 5.26, "neighbours": 4, "J_meV": 6.1}, {"pair": "V–Mn", "distance_Å": 5.26, "neighbours": 4, "J_meV": -0.9}, {"pair": "V–V", "distance_Å": 4.29, "neighbours": 12, "J_meV": 9.4}, {"pair": "V–V", "distance_Å": 6.07, "neighbours": 6, "J_meV": 1.1}, {"pair": "V–V", "distance_Å": 7.44, "neighbours": 24, "J_meV": -0.36}, {"pair": "Mn–Mn", "distance_Å": 4.29, "neighbours": 12, "J_meV": -0.9}, {"pair": "Mn–Mn", "distance_Å": 8.59, "neighbours": 12, "J_meV": -0.7}]}, "structure": {"cell": {"a": 6.071}, "sites": [["Ti", "4a", 0, 0, 0], ["V", "4c", 0.25, 0.25, 0.25], ["W", "4b", 0.5, 0.5, 0.5], ["Mn", "4d", 0.75, 0.75, 0.75]], "relaxed_in": "r²SCAN", "starting_structure": "a calculated one from the Alexandria database"}, "ground_state": {"method": "r²SCAN", "program": "dft", "energy_above_hull_meV_per_atom": 126, "magnetic_order": "ferromagnetic"}, "notes_on_the_results": {"notes": ["In this calculation it is a metal. The moment on W (0.33 μB) counts as induced, and not as a spin. Induced moments are by Hirshfeld's partitioning. The spins of Mn are given the atoms' own moments, by Hirshfeld's partitioning, since the DFT code's figure for the moment that turns with each is much smaller, or of the other sign. The magnons depend on that choice, and are rough.", "All of one atom's couplings add up to: V +184, Mn +69.7 meV. The model fades them out between 12 and 24 Å, and each sum is of the faded ones, though the chief couplings are given whole.", "In the model this order is stable against every small turn, so no spiral, canting or other order lies lower.", "Pairs with the small moments of Mn carry 62% of the couplings. Such moments change their size as they turn, which the model leaves out, so the temperatures are rough.", "The magnons are from linear spin-wave theory without anisotropy, and the stiffness D of ħω = Dq² is 389 meV Å². That is an exchange stiffness A of 5.0 pJ/m. The stiffness is for the crystal's own net moment, which is 0.75 times the sum of the model's spins. But the long waves depend too much on distant couplings for that to be given as a value. The higher magnons would be broadened by the electrons' spin flips.", "The response is on a k-mesh of 1,728 points, with a smearing of 0.1 eV.", "A metal's distant couplings converge slowly. In our test on 142 metals of up to 16 atoms, by the force theorem, a k-mesh 1.5 times as fine, with the couplings faded out by 36 Å, changed the mean-field temperature by a median 1%. It changed those stiffnesses and magnon speeds that we would give as values by a median 3%, and one in ten by over 14%, and it reversed the order's stability against small turns in 9 of the metals."]}, "run_times": {"this_property": ["r²SCAN single point (4 atoms, 7×7×7 k-mesh, spin-polarised, light settings): 4 s on 4 vCPUs (Intel Xeon).", "r²SCAN single point with exchange couplings (4 atoms, 12×12×12 k-mesh, spin-polarised): 3.2 min on 8 vCPUs (Intel Xeon).", "UppASD, classical Heisenberg Monte Carlo temperature scan with the model's ground state and spin waves (2 spins and 2,102 couplings per cell, supercells of some thousands of spins): 5.8 min on 4 vCPUs (AMD EPYC).", "Together these used 50 vCPU-minutes."]}}